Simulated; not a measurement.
{"formula": "Y2TeS2", "space_group": "Immm", "property": "effective masses", "method": {"name": "r²SCAN+rVV10 without spin–orbit coupling or phonons, as the bare bands' conductivity masses, averaged over each edge's carriers at 300 K", "program": "The DFT code and BoltzTraP2 26.3.1", "known_error": "In our tests against HSE06 with spin–orbit coupling, r²SCAN's mean masses were 8% off for the electrons of 12 semiconductors and 13% off for the holes of nine, which were mostly too light."}, "notes": ["A carrier's mass is the harmonic mean over directions.", "The distance to the next band is the least at one k-point, among the states within 0.1 eV of the edge.", "Spin–orbit coupling on its heavy atoms can change the masses markedly.", "Coordinates of k are in the reciprocal axes of the conventional cell.", "The remaining notes are on the crystal's structure and ground state.", "The gap in r²SCAN+rVV10 is typically 20 to 30% too narrow, by our tests.", "With spin–orbit coupling a gap in r²SCAN+rVV10 is usually too narrow, so it needn't be nearer the real one than the gap without."], "structure": {"cell": {"a": 4.179, "b": 5.343, "c": 13.375}, "sites": [["Y", "4i", 0, 0, 0.1668], ["Te", "2b", 0, 0.5, 0.5], ["S", "4j", 0.5, 0, 0.2981]], "relaxed_in": "r²SCAN+rVV10", "starting_structure": "a calculated one from the Materials Project"}, "values": {"electron_mass_mₑ": 0.5, "electron_masses_by_direction_mₑ": {"along a": 0.28, "along c": 0.64, "along b": 1.2}, "electron_density_of_states_mass_mₑ": 0.74, "effective_density_of_conduction_states_at_300_K_per_cm3": 1.6e+19, "conduction_bottom_at": "zone-boundary point k = (0, 0, 1)", "distance_to_the_next_conduction_band_eV": 0.45, "hole_mass_mₑ": 0.79, "hole_masses_by_direction_mₑ": {"along a": 0.37, "along c": 1.5, "along b": 2.2}, "hole_density_of_states_mass_mₑ": 1.1, "effective_density_of_valence_states_at_300_K_per_cm3": 2.7e+19, "valence_top_at": "Γ", "distance_to_the_next_valence_band_eV": 0.23}, "ground_state": {"method": "r²SCAN+rVV10", "program": "dft", "energy_above_hull_meV_per_atom": 15, "magnetic_order": "none"}, "run_times": {"this_property": ["r²SCAN+rVV10 single point with band energies (5 atoms, 72 k-points, bands at 65 k-points): 9 s on 4 vCPUs (AMD EPYC).", "r²SCAN+rVV10 single point with band energies, 5 runs (5 atoms, 72 k-points): from 4 s (bands at 252 k-points) to 7 s (bands at 253 k-points) on 16 vCPUs (AMD EPYC), summing to 29 s.", "BoltzTraP2, band interpolation and Boltzmann transport (5 atoms, 5 bands, 818 irreducible k-points): 32 s on 4 vCPUs (Intel Xeon).", "Together these used 10 vCPU-minutes."]}}